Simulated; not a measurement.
{"material": "amorphous Si₆₉Ca₂₆Y₅ oxynitride with 64% N", "family": "silicate glasses and oxynitrides", "design": {"base": "Si", "second": "Ca", "second_percent": 26, "third": "Y", "third_percent": 5, "fourth": null, "fourth_percent": 0, "nitrogen": 64}, "nominal_atomic_percent": {"Ca": 11.31, "N": 36.16, "O": 20.34, "Si": 30.01, "Y": 2.17}, "method": "One cell of this glass, which learned potentials quenched from the melt and DFT then relaxed. One cell's values scatter about the glass's. Springs kept the hot anions from pairing. So fast a quench leaves more disorder than a real glass has, and the composition may really crystallise or unmix. VASP then calculated the cells in r²SCAN+rVV10 at one k-point, without spin. A cell counts as relaxed if no force is over 0.15 eV/Å. A learned potential proposes how the ions follow a strain or a field, and directions in which it slides are pinned. That can leave one cell's modulus a fifth too high. The moduli are Voigt's averages, an upper bound. Neighbours are counted within 1.32 times the cation's usual distance to its three nearest anions, and their means are over the cations. The mean bond length averages each kind of bond's median. The formation energy is from the elements' crystals and molecules, whose runs had their own cutoff and k-meshes, with no correction. The electrons' responses are plain r²SCAN's. The spectrum is of independent electrons on a finer mesh, with the empty bands raised by HSE06's shift. Tauc's line is fitted where α is 30,000 to 200,000 per cm, and no gap is given where it ends well below the cells' lowest transitions. The index is at 633 nm, from ε∞ in a finite field, with that spectrum's dispersion.", "check_against_measurements": {"summary": "Against measurements on dense films and bulk glasses of oxides and oxynitrides, this method's mean error, and its root-mean-square error in a change, were: density 1% low and 5% (45 cases); Young's modulus 18% low and 21% (29 cases); index 1% high and 3% (34 cases); dielectric constant κ 3% low and 37% (76 cases); Tauc gap 13% low and 23% (31 cases, and 1 with no value). Over amorphous materials of all sorts, they were 1% high and 2% for 50 bond lengths, and 1% high and 13% for 53 coordination numbers. No formation energy or thermal conductivity was compared.", "properties": {"density": {"bar": "met", "least_change_taken_as_resolved": "12%"}, "Young's modulus": {"bar": "missed, with an error in a change of 21% (23% among films), against a bar of 11% and 64% for predicting no change", "least_change_taken_as_resolved": "26%"}, "refractive index": {"bar": "missed, with an error in a change of 4.1% among films, against a bar of 3.5% and 19% for predicting no change", "least_change_taken_as_resolved": "7%"}, "dielectric constant κ": {"bar": "missed, with an error in a change of 37% (45% among films), against a bar of 15% and 90% for predicting no change", "least_change_taken_as_resolved": "45%"}, "Tauc gap": {"bar": "missed, with an error in a change of 23%, against a bar of 9% and 39% for predicting no change", "least_change_taken_as_resolved": "26%"}, "mean bond length": {"bar": "missed, with an error in a change of 2.7% among films, against a bar of 2% and 22% for predicting no change", "least_change_taken_as_resolved": "4%"}, "mean coordination number": {"bar": "missed, with an error in a change of 13% (15% among films), against a bar of 10% and 69% for predicting no change", "least_change_taken_as_resolved": "17%"}}}, "atoms_in_the_cell": {"Ca": 11, "N": 36, "O": 20, "Si": 30, "Y": 2}, "density_g_per_cm3": 3.04, "youngs_modulus_gpa": 147.011, "mean_coordination": 4.581, "mean_bond_length_angstrom": 1.993, "formation_energy_ev_per_atom": -1.896, "bulk_modulus_gpa": 106.083, "shear_modulus_gpa": 57.923, "failures": [], "structure_from_the_learned_potential": {"cubic_cell_side_angstrom": 10.776, "positions_angstrom": {"Ca": [[6.742, 4.615, 7.544], [10.318, 4.579, 2.78], [2.621, 8.422, 7.531], [10.2, 8.92, 2.791], [6.336, 8.879, 7.499], [3.801, 8.631, 0.57], [4.527, 4.759, 2.106], [2.204, 2.479, 3.61], [10.314, 4.908, 5.787], [3.622, 5.49, 6.101], [9.94, 9.961, 9.434]], "N": [[3.376, 4.923, 0.093], [9.139, 8.678, 5.482], [8.394, 10.428, 7.684], [6.582, 9.317, 5.133], [9.848, 7.69, 8.175], [4.427, 4.718, 8.24], [10.45, 2.796, 6.784], [4.395, 10.665, 5.47], [7.979, 2.393, 7.738], [1.858, 2.654, 0.244], [6.583, 1.615, 5.519], [9.067, 0.909, 5.132], [4.039, 2.209, 1.74], [1.929, 1.144, 5.882], [2.174, 4.626, 2.523], [0.441, 10.73, 3.774], [6.084, 0.201, 8.826], [7.243, 7.563, 0.579], [6.802, 2.215, 1.607], [10.066, 8.469, 0.553], [4.24, 2.387, 6.771], [0.471, 6.862, 3.53], [2.97, 6.756, 4.162], [10.255, 3.266, 9.537], [9.041, 4.955, 7.718], [6.709, 4.737, 2.864], [2.021, 2.939, 8.214], [3.506, 0.19, 10.588], [9.258, 6.023, 10.215], [0.168, 9.874, 6.642], [0.807, 0.726, 9.436], [7.322, 6.512, 5.045], [0.54, 5.074, 0.549], [3.34, 0.005, 8.083], [8.909, 3.905, 1.174], [8.288, 3.804, 5.093]], "O": [[8.292, 0.932, 10.245], [4.736, 2.661, 3.955], [4.425, 7.663, 6.572], [7.93, 8.399, 3.025], [7.189, 6.609, 8.807], [9.101, 0.737, 2.223], [2.547, 6.584, 8.833], [4.268, 2.253, 9.546], [0.814, 7.188, 6.199], [5.291, 8.447, 2.283], [2.261, 7.316, 1.471], [10.68, 2.576, 3.519], [2.074, 9.076, 5.025], [5.777, 0.376, 3.261], [5.7, 4.356, 5.516], [1.851, 3.898, 5.627], [4.944, 6.873, 10.007], [1.93, 9.026, 9.669], [7.111, 10.186, 1.188], [6.507, 4.874, 0.192]], "Si": [[6.816, 8.728, 1.851], [5.402, 1.816, 2.591], [1.101, 10.493, 5.289], [7.629, 0.866, 8.604], [9.466, 3.321, 8.019], [6.481, 6.384, 10.341], [3.711, 3.208, 8.212], [10.321, 8.232, 6.662], [9.998, 1.128, 3.629], [7.136, 4.919, 4.485], [3.758, 5.692, 9.466], [7.862, 0.891, 1.114], [4.561, 0.57, 9.191], [0.971, 2.388, 9.541], [2.006, 4.308, 0.818], [7.308, 3.931, 1.517], [8.922, 6.348, 8.564], [8.179, 2.264, 5.82], [1.524, 7.488, 4.71], [1.316, 2.69, 6.616], [1.984, 6.311, 2.762], [9.235, 10.361, 6.226], [9.882, 4.438, 10.736], [5.324, 2.738, 5.48], [7.697, 8.097, 4.701], [8.893, 7.395, 0.341], [3.368, 1.865, 0.31], [3.496, 0.798, 6.521], [5.985, 0.114, 4.904], [2.176, 10.612, 9.433]], "Y": [[4.445, 8.515, 4.596], [0.915, 7.065, 10.359]]}}, "structure_relaxed_by_dft": {"cubic_cell_side_angstrom": 10.768, "positions_angstrom": {"Ca": [[6.754, 4.642, 7.506], [10.284, 4.558, 2.78], [2.616, 8.411, 7.526], [10.196, 8.91, 2.779], [6.317, 8.899, 7.475], [3.768, 8.625, 0.612], [4.512, 4.801, 2.106], [2.219, 2.491, 3.614], [10.33, 4.905, 5.775], [3.616, 5.487, 6.112], [9.939, 9.945, 9.413]], "N": [[3.35, 4.969, 0.099], [9.141, 8.662, 5.469], [8.381, 10.431, 7.67], [6.597, 9.318, 5.121], [9.843, 7.699, 8.178], [4.448, 4.711, 8.247], [10.445, 2.795, 6.765], [4.41, 10.642, 5.487], [7.976, 2.402, 7.719], [1.854, 2.658, 0.245], [6.591, 1.619, 5.495], [9.08, 0.914, 5.123], [4.034, 2.241, 1.74], [1.937, 1.142, 5.881], [2.174, 4.614, 2.528], [0.453, 10.707, 3.771], [6.079, 0.209, 8.821], [7.233, 7.55, 0.574], [6.792, 2.202, 1.6], [10.062, 8.462, 0.545], [4.248, 2.375, 6.779], [0.455, 6.84, 3.551], [2.965, 6.748, 4.161], [10.247, 3.269, 9.522], [9.049, 4.962, 7.692], [6.682, 4.72, 2.859], [2.025, 2.935, 8.21], [3.496, 0.19, 10.594], [9.257, 6.015, 10.199], [0.167, 9.866, 6.643], [0.804, 0.727, 9.435], [7.277, 6.51, 5.04], [0.527, 5.06, 0.57], [3.336, 10.766, 8.085], [8.886, 3.902, 1.166], [8.294, 3.82, 5.083]], "O": [[8.288, 0.933, 10.234], [4.713, 2.645, 3.963], [4.431, 7.657, 6.581], [7.934, 8.372, 3.014], [7.187, 6.606, 8.792], [9.106, 0.731, 2.214], [2.536, 6.562, 8.787], [4.269, 2.253, 9.549], [0.822, 7.18, 6.21], [5.287, 8.427, 2.286], [2.226, 7.313, 1.484], [10.69, 2.568, 3.51], [2.082, 9.068, 5.042], [5.751, 0.372, 3.251], [5.696, 4.348, 5.508], [1.866, 3.895, 5.622], [4.929, 6.894, 9.984], [1.914, 9.01, 9.662], [7.112, 10.172, 1.189], [6.479, 4.875, 0.191]], "Si": [[6.814, 8.709, 1.841], [5.392, 1.82, 2.588], [1.105, 10.484, 5.294], [7.621, 0.879, 8.593], [9.462, 3.323, 8.005], [6.464, 6.386, 10.321], [3.715, 3.205, 8.21], [10.315, 8.225, 6.659], [10.003, 1.118, 3.617], [7.122, 4.914, 4.474], [3.757, 5.698, 9.451], [7.858, 0.89, 1.109], [4.556, 0.566, 9.196], [0.968, 2.39, 9.535], [1.999, 4.306, 0.822], [7.285, 3.924, 1.504], [8.925, 6.346, 8.554], [8.184, 2.27, 5.806], [1.522, 7.484, 4.714], [1.323, 2.687, 6.613], [1.963, 6.295, 2.772], [9.225, 10.353, 6.214], [9.868, 4.43, 10.727], [5.32, 2.729, 5.481], [7.695, 8.088, 4.696], [8.892, 7.381, 0.346], [3.353, 1.862, 0.324], [3.505, 0.788, 6.522], [5.986, 0.116, 4.892], [2.173, 10.6, 9.439]], "Y": [[4.457, 8.495, 4.595], [0.922, 7.033, 10.337]]}}, "run_times": ["melt and quench on the learned potential PET-MAD-S 1.6 (with VASP's single points, to correct its pressure), 6 runs (99 to 103 atoms): 5,212 to 8,618 s each on 4 vCPUs (AMD EPYC).", "r²SCAN+rVV10 relaxation in VASP, 6 runs (99 to 103 atoms): 222 to 782 s each on 16 vCPUs (AMD EPYC, Intel Xeon).", "r²SCAN response to a field in VASP, 4 runs (99 to 101 atoms): 1,284 to 1,947 s each on 16 vCPUs (AMD EPYC).", "r²SCAN+rVV10 force constants in VASP, 4 runs (99 to 101 atoms): 500 to 549 s each on 16 vCPUs (AMD EPYC, Intel Xeon).", "r²SCAN+rVV10 elastic constants in VASP, 6 runs (99 to 103 atoms): 742 to 1,231 s each on 16 vCPUs (AMD EPYC, Intel Xeon).", "HSE06 levels in VASP, 4 runs (99 to 101 atoms): 105 to 295 s each on 16 vCPUs (AMD EPYC, Intel Xeon).", "r²SCAN optical spectrum in VASP, 4 runs (99 to 101 atoms): 428 to 712 s each on 16 vCPUs (AMD EPYC, Intel Xeon)."]}